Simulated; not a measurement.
{"formula": "Ca3Rh8In", "space_group": "R3m", "property": "relaxed structure and formation energy", "method": {"name": "r²SCAN", "program": "dft", "known_error": "On alloys and other crystals with few anions or none in our tests, it missed measured formation enthalpies by 0.05 eV per atom and volumes by 1.5% on average. Its competing phases and elements may have used any of our builds. Put on one zero, their energies agreed within 0.13 meV per atom in nine of ten, but about one magnetic run in fifty ended in another state."}, "notes": ["A learned potential took the relaxation's first steps, and DFT finished it. No distortion of lower symmetry was looked for, except any that an order of spins or orbitals brings, so the crystal may be unstable against one.", "The hull is built from a list of measured and predicted phases of these elements, in the same method. Most of those were relaxed by a learned potential and then loosely by DFT, which in a few left the potential's cell as it was.", "In our tests the cohesive energies of 22 transition metals missed by 0.4 eV per atom on average, and a compound carries its elements' errors in proportion.", "The states at the Fermi level are averaged over about 0.1 eV.", "A label such as Ca1 counts that element's sites, in the structure's order.", "The formation energy is relative to fcc Ca, fcc Rh and tetragonal In.", "Our list of phases has no other structure of this formula, so none was compared."], "values": {"formation_energy_eV_per_atom": -0.377, "energy_above_hull_meV_per_atom": 45, "cohesive_energy_eV_per_atom": 4.72, "band_gap_eV": 0.0, "states_at_fermi_level_per_eV_per_atom": 0.89, "unenhanced_sommerfeld_coefficient_mJ_per_K2_per_mol_of_atoms": 2.11, "density_g_per_cm3": 8.5, "volume_Å3_per_atom": 17.23, "magnetic_order": "none", "dimensions_of_bonding": 3, "is_polar": true, "nearest_neighbours_Å": {"Rh–Rh": 2.6, "Ca–Rh": 3.04, "Rh–In": 3.04}, "neighbours": {"Ca1": "12 Rh (3 at 3.04, 6 at 3.08 and 3 at 3.09 Å), 3 In at 3.22 Å and 1 Ca at 3.24 Å", "Ca2": "12 Rh (3 at 3.09, 6 at 3.11 and 3 at 3.12 Å) and 4 Ca (3 at 3.23 and 1 at 3.24 Å)", "Ca3": "12 Rh (3 at 3.09, 6 at 3.10 and 3 at 3.15 Å), 1 In at 3.21 Å and 3 Ca at 3.23 Å", "Rh1": "6 Rh (3 at 2.60 and 3 at 2.61 Å), 3 In at 3.09 Å and 3 Ca at 3.09 Å [icosahedron]", "Rh2": "6 Rh (3 at 2.66 and 3 at 2.67 Å) and 6 Ca at 3.09 Å [icosahedron]", "Rh3": "6 Rh at 2.60 to 2.67 Å, 4 Ca (1 at 3.04, 2 at 3.10 and 1 at 3.12 Å) and 2 In at 3.07 Å [icosahedron]", "Rh4": "6 Rh at 2.61 to 2.66 Å, 1 In at 3.04 Å and 5 Ca (2 at 3.08, 2 at 3.11 and 1 at 3.15 Å) [icosahedron]", "In": "12 Rh (3 at 3.04, 6 at 3.07 and 3 at 3.09 Å) and 4 Ca (1 at 3.21 and 3 at 3.22 Å)"}, "lowest_mixture_of_other_formulas": [{"formula": "CaRh2", "space_group": "P6_3/mmc", "share_of_atoms": 0.75, "formation_energy_eV_per_atom": -0.448, "structure_is_by_analogy": true}, {"formula": "RhIn", "space_group": "Pm-3m", "share_of_atoms": 0.167, "formation_energy_eV_per_atom": -0.515, "structure_is_from": "the Materials Project"}, {"formula": "Rh", "share_of_atoms": 0.083}], "energy_above_that_mixture_meV_per_atom": 45}, "structure": {"cell": {"a": 5.27, "c": 25.792}, "sites": [["Ca", "3a", 0, 0, 0], ["Ca", "3a", 0, 0, 0.1257], ["Ca", "3a", 0, 0, 0.5014], ["Rh", "3a", 0, 0, 0.3129], ["Rh", "3a", 0, 0, 0.8128], ["Rh", "9b", 0.1658, 0.8342, 0.8979], ["Rh", "9b", 0.1676, 0.8324, 0.3949], ["In", "3a", 0, 0, 0.6259]], "relaxed_in": "r²SCAN", "before_relaxation": {"source": "a calculated one from the Alexandria database", "space_group": "R3m", "cell": {"a": 5.313, "c": 26.097}, "sites": [["Ca", "3a", 0, 0, 0], ["Ca", "3a", 0, 0, 0.1255], ["Ca", "3a", 0, 0, 0.5015], ["Rh", "3a", 0, 0, 0.313], ["Rh", "3a", 0, 0, 0.8129], ["Rh", "9b", 0.166, 0.834, 0.8978], ["Rh", "9b", 0.1674, 0.8326, 0.3951], ["In", "3a", 0, 0, 0.626]]}}, "notes_on_the_results": {"notes": ["No lower state came from starting with parallel or opposed spins."]}, "run_times": {"relaxation_and_ground_state": ["The learned potential PET-MAD, first guess at the structure, which DFT may not use (12 atoms): 13 s on 4 vCPUs (AMD EPYC).", "r²SCAN single point, 13 runs (12 atoms): from 10 s (196 k-points, light settings) to 42 s (196 k-points, spin-polarised, light settings) on 4 vCPUs (AMD EPYC), summing to 6.2 min.", "r²SCAN single point, 2 runs (12 atoms, 196 k-points, spin-polarised, light settings): 19 to 26 s each on 16 vCPUs (AMD EPYC).", "r²SCAN relaxation (12 atoms, 196 k-points, 5 steps): 10 s on 16 vCPUs (AMD EPYC).", "r²SCAN single point with band energies (12 atoms, 256 k-points, bands at 150 k-points): 19 s on 16 vCPUs (AMD EPYC).", "Together these used 45 vCPU-minutes."]}}